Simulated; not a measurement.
{"formula": "GdBiO3", "space_group": "Cm", "property": "surface energy and band edges", "of": {"face": "(0 1 0)", "termination": "Gd, with 2 O at 0.53 Å beneath it as cut"}, "method": {"name": "r²SCAN on a slab, with HSE06 for the band edges that are marked so", "program": "dft", "known_error": "Magnets with a gap are untested, and on ten faces of other crystals ionisation energies were on average 0.8 eV too low in r²SCAN and 0.4 eV off in HSE06, and up to 1.7 and 1.1 too low."}, "notes": ["The slab was started in the crystal's magnetic order, and no other was tried at the face.", "The band edges are the crystal's own, and leave out the face's states in the gap.", "The moments are sizes, for each element's outermost atoms, however deep those lie. Each is within a sphere whose radius is about 0.4 of its atom's shortest bond, so a change in that bond at the face changes the value by that alone.", "The cut parts a slightly buckled plane of atoms, and a face that ends in the whole plane can have very different values.", "The cut breaks 10.1 Gd–O (2.32 to 2.42 Å) bonds per nm², for the two new faces together.", "The slab's atoms weren't shaken in DFT, so any distortion that orders the orbitals at the face may have been missed. In our tests with a U on six faces whose ions have a choice of orbitals, shaking lowered two surface energies, by 12 and 23%.", "The slab is bare and stoichiometric. A learned potential (PET-OMat, with Tb for Gd) chose its cut and starting positions, from which r²SCAN relaxed it, with its middle held. A reconstruction may have been missed.", "The remaining notes are on the crystal's structure and ground state.", "With spin–orbit coupling a gap in r²SCAN is usually too narrow, so it needn't be nearer the real one than the gap without.", "r²SCAN can choose the wrong magnetic order, or give one to a crystal that really has none."], "structure": {"cell": {"a": 8.934, "b": 8.694, "c": 4.452, "beta": 89.48}, "sites": [["Gd", "4b", 0, 0.2441, 0], ["Bi", "2a", 0.1872, 0, 0.5162], ["Bi", "2a", 0.7133, 0, 0.64], ["O", "2a", 0.1074, 0, 0.9812], ["O", "2a", 0.4974, 0, 0.856], ["O", "4b", 0.0345, 0.1859, 0.4924], ["O", "4b", 0.2593, 0.3202, 0.9395]], "relaxed_in": "r²SCAN", "starting_structure": "a calculated one from the Alexandria database", "slab": {"atoms": 100, "thickness_A": 21.7, "surface_cell": {"a": 8.9, "b": 8.93, "gamma": 90.5}}}, "values": {"surface_energy_J_per_m2": 0.89, "ionisation_energy_eV": 4.39, "electron_affinity_eV": 1.02, "ionisation_energy_hse06_eV": 4.87, "electron_affinity_hse06_eV": 0.74, "gap_at_face_eV": 3.18, "filled_surface_states_above_valence_top_eV": 0.19, "tensile_surface_stress_averaged_over_directions_N_per_m": 1.3, "outer_atoms_move_out_from_slab_middle_A": {"Gd": -0.24}, "moment_within_spheres_of_topmost_atoms_μB": {"Gd": 6.75}, "their_moment_within_spheres_in_the_crystal_μB": {"Gd": 6.84}}, "ground_state": {"method": "r²SCAN", "program": "dft", "energy_above_hull_meV_per_atom": 72, "magnetic_order": "antiferromagnetic"}, "notes_on_the_results": {"notes": ["The values leave out spin–orbit coupling, which takes the crystal's gap from 3.38 to 3.19 eV, and can move both band edges.", "The remaining notes are on the crystal's structure and ground state.", "Without spin–orbit coupling, a wide gap in r²SCAN of an oxide of Bi is typically within about 10% of the measured edge of absorption."]}, "run_times": {"this_property": ["The learned potential PET-OMat, first guess at the structure, which DFT may not use (20 atoms): 10 s on 4 vCPUs (AMD EPYC).", "The learned potential PET-OMat, screening and relaxations of candidate slabs, 6 runs (at most 96 atoms): from 1.7 min to 8.1 min (both of those: 1 face) on 16 vCPUs (AMD EPYC), summing to 25 min.", "r²SCAN single point, 22 runs (spin-polarised): from 12 s (20 atoms, 48 k-points) to 50 min (60 atoms, 81 k-points, cell with vacuum) on 16 vCPUs (AMD EPYC), summing to 1.9 h.", "r²SCAN single point, 2 runs (120 atoms, 28 k-points, spin-polarised, cell with vacuum): 7.2 to 27 min each on 32 vCPUs (Intel Xeon).", "r²SCAN relaxation in a fixed cell, 2 runs (4 k-points, spin-polarised, cell with vacuum): 2.2 min (60 atoms, 7 steps) and 2.5 min (100 atoms, 6 steps) on 16 vCPUs (AMD EPYC).", "r²SCAN single point with band energies (100 atoms, 9 k-points, bands at 20 k-points, spin-polarised, cell with vacuum): 7.5 min on 16 vCPUs (AMD EPYC).", "r²SCAN single point with band energies, 2 runs (20 atoms, bands at 1 k-point, spin-polarised): 18 s (18 k-points) and 26 s (30 k-points) on 4 vCPUs (AMD EPYC).", "HSE06 single point with band energies (20 atoms, 18 k-points, bands at 4 k-points, spin-polarised): 87 s on 16 vCPUs (AMD EPYC).", "HSE06 single point (60 atoms, 4 k-points, spin-polarised, cell with vacuum): 4.2 min on 16 vCPUs (AMD EPYC).", "Together these used 60 vCPU-hours.", "These runs were for 7 cuts of its faces together."]}}